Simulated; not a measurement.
{"formula": "CrFeP", "space_group": "Pnma", "property": "magnetic ground state among collinear orders", "method": {"name": "r²SCAN", "program": "dft", "known_error": "On insulators without a U in our tests, it told rightly whether a magnet has a net moment or is an antiferromagnet in 124 of 135, missed measured ordered moments by 0.4 μB on average, and gave an order to 9 of 22 that really have none."}, "notes": ["The moments are spins alone, and a site's is that within a sphere whose radius is about 0.4 of its atom's shortest bond.", "r²SCAN's large moments can open a gap in a chalcogenide or pnictide of Fe, Co or Ni that is really a metal, as FeSe is, though a real gap may also be over twice as wide."], "caution": "Some of these results are doubtful; see the notes after them.", "values": {"magnetic_order": "antiferromagnetic", "kind_of_order_is_decided_in_this_method": true, "net_moment_μB_per_formula_unit": 0.0, "site_moments_μB": {"Cr": [2.64, -2.64], "Fe": [0.31, -0.31]}, "list_of_orders": [{"order": "the ground state's order (spins opposed in all of the Fe–Fe pairs at 2.58 Å, none of the Cr–Fe pairs at 2.65 Å, none at 2.67 Å, all at 2.70 Å, all at 2.72 Å, all of the Cr–Cr pairs at 2.85 Å and none of the Fe–Fe pairs at 3.92 Å)", "energy_meV_per_magnetic_atom": -336}, {"order": "spins opposed in all of the Fe–Fe pairs at 2.58 Å, none of the Cr–Fe pairs at 2.65 Å, all at 2.67 Å, none at 2.70 Å, all at 2.72 Å, all of the Cr–Cr pairs at 2.85 Å and all of the Fe–Fe pairs at 3.92 Å (0.2 μB on Fe)", "energy_meV_per_magnetic_atom": -223}, {"order": "spins opposed in none of the Cr–Fe pairs at 2.65 Å, all at 2.67 Å, none at 2.70 Å, all at 2.72 Å, all of the Cr–Cr pairs at 2.85 Å and all of the Fe–Fe pairs at 3.92 Å (0.2 μB on only half of the Fe)", "energy_meV_per_magnetic_atom": -223}, {"order": "Cr opposed to Fe (spins opposed in none of the Fe–Fe pairs at 2.58 Å, all of the Cr–Fe pairs at 2.65 Å, all at 2.67 Å, all at 2.70 Å, all at 2.72 Å, none of the Cr–Cr pairs at 2.85 Å and none of the Fe–Fe pairs at 3.92 Å) (1.9 μB on Cr and 0.9 μB on Fe)", "energy_meV_per_magnetic_atom": 0}]}, "structure": {"cell": {"a": 5.854, "b": 3.576, "c": 6.566}, "sites": [["Cr", "4c", 0.0211, 0.25, 0.175], ["Fe", "4c", 0.1443, 0.25, 0.563], ["P", "4c", 0.2752, 0.25, 0.876]], "relaxed_in": "r²SCAN", "starting_structure": "a measured one from the Crystallography Open Database"}, "ground_state": {"method": "r²SCAN", "program": "dft", "energy_above_hull_meV_per_atom": 0}, "notes_on_the_results": {"notes": ["By their coarse meshes of k-points, the list's energies can be several meV off.", "Spins are opposed in all of the Cr–Cr pairs at 2.92 Å and in all at 3.09 Å. The spins form alternating (110) layers, 1.5 Å apart.", "This is the lowest state found from 58 collinear starts. The list's distances and energies, per Cr, are from rougher runs with fewer k-points, on the structure relaxed from parallel spins. With the two compared states relaxed and with the full k-points, this state lies 295 meV per Cr below parallel spins. The list leaves out further states, from −223 up. In the list, the states at −223 and 0 are metals."]}}